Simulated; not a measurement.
{"material": "amorphous Si₇₅C₂₅ at 2.384 g/cm³", "nominal_atomic_percent": {"C": 25.0, "Si": 75.0}, "how_its_cells_were_made": "Learned potentials (NEPs) cooled 6 melts of about 100 atoms (starting temperature 2800 to 3300 K) at 6.7 to 110 K/ps, at the stated density. Of several coolings of each, the amorphous one of lowest energy was annealed by the learned potential PET-MAD. The amorphous ones were 6 from the NEP fitted to PBEsol. VASP, in r²SCAN+rVV10 without spin, then relaxed each glass's atoms at 0 K. Springs hindered gas molecules from forming while it was hot. The density is an input. So fast a quench leaves far more dangling bonds than a real film has, and the composition may really crystallise or unmix.", "cell": "Number 5 of 6. One cell's values scatter about the glass's.", "atoms_in_the_cell": {"C": 25, "Si": 75}, "structure": {"method": "A learned potential's quench, last relaxed in r²SCAN+rVV10 by our DFT code.", "cubic_cell_side_angstrom": 11.879, "positions_angstrom": {"C": [[7.87, 6.48, 9.72], [11.78, 6.81, 0.94], [5.3, 3.79, 2.76], [9.63, 7.54, 7.45], [2.52, 5.37, 1.94], [0.41, 8.8, 10.69], [2.64, 3.41, 9.95], [4.83, 2.86, 7.51], [4.63, 5.7, 8.85], [2.38, 6.4, 10.96], [6.52, 8.07, 8.09], [4.81, 4.8, 11.76], [0.26, 6.5, 6.95], [0.45, 4.03, 0.07], [11.39, 6.26, 9.94], [3.07, 0.67, 8.53], [1.1, 0.93, 11.13], [6.92, 3.69, 9.59], [5.23, 1.83, 10.48], [2.67, 2.74, 1.4], [9.71, 4.5, 8.27], [9.27, 4.52, 11.43], [7.14, 2.65, 0.68], [7.2, 5.25, 7.07], [8.25, 3.33, 3.47]], "Si": [[1.92, 1.57, 7.26], [9.42, 10.47, 5.83], [5.97, 3.4, 11.21], [11.72, 1.44, 2.7], [2.28, 1.12, 2.32], [11.06, 4.57, 10.75], [8.03, 1.79, 6.41], [3.92, 2.22, 9.17], [4.88, 4.75, 4.33], [10.65, 5.78, 2.08], [10.76, 9.43, 2.71], [1.58, 5.17, 6.76], [8.62, 8.22, 3.0], [7.17, 3.91, 2.15], [3.66, 0.95, 4.36], [6.4, 5.9, 5.54], [10.72, 6.17, 8.22], [3.62, 6.51, 7.4], [11.47, 3.59, 1.72], [3.81, 2.93, 5.79], [7.92, 6.86, 7.89], [10.93, 7.56, 11.23], [2.75, 7.16, 2.42], [7.47, 7.52, 0.96], [8.87, 2.79, 0.03], [8.58, 5.49, 1.04], [1.72, 2.74, 11.54], [10.38, 11.59, 1.77], [5.46, 1.86, 3.2], [7.59, 9.96, 4.2], [9.55, 9.44, 8.0], [9.53, 1.46, 10.14], [5.84, 4.37, 8.16], [4.45, 11.4, 7.86], [0.27, 11.88, 7.27], [6.94, 1.78, 9.48], [0.7, 8.27, 1.87], [10.15, 0.78, 6.23], [9.4, 4.12, 4.59], [7.37, 9.47, 9.15], [6.01, 1.28, 7.42], [8.61, 4.05, 6.81], [4.7, 7.14, 3.63], [1.68, 9.46, 0.08], [5.96, 6.95, 9.57], [7.67, 1.73, 4.09], [11.61, 10.21, 9.69], [3.96, 4.17, 1.46], [1.14, 7.26, 9.85], [8.08, 11.78, 2.62], [1.69, 3.89, 2.7], [5.25, 9.21, 4.75], [1.39, 9.96, 6.3], [3.66, 10.76, 5.64], [3.32, 7.74, 0.14], [1.49, 0.09, 9.44], [1.33, 3.47, 8.48], [9.75, 6.39, 4.1], [4.86, 0.21, 11.38], [10.81, 7.36, 5.91], [8.41, 4.76, 9.77], [5.42, 6.74, 11.87], [5.45, 7.83, 6.58], [6.39, 0.94, 1.26], [11.34, 9.44, 4.99], [1.54, 3.54, 5.09], [5.21, 10.22, 9.85], [1.34, 5.64, 0.47], [11.23, 2.44, 4.8], [2.43, 11.73, 0.26], [11.16, 0.09, 11.29], [1.56, 7.8, 7.6], [8.47, 7.94, 10.77], [3.56, 5.07, 10.31], [10.86, 3.15, 8.98]]}}, "density": {"method": "It's an input.", "g_per_cm3": 2.38}, "pressure": {"method": "The static pressure at that density, in r²SCAN+rVV10 by our DFT code.", "known_error": "It was within 1.5 GPa of VASP's in 19 films. It depends on the quench, and isn't a prediction of a deposited film's stress.", "gpa": -3.4}, "thermal_conductivity": {"method": "Calculated by the harmonic theory of Allen and Feldman, in r²SCAN+rVV10 without spin, by our plane-wave PAW DFT code. That relaxed the cell's atoms again at its volume, to 0.003 eV/Å, and found its force constants by perturbation theory, at 500 eV and the k-point (¼, ¼, ¼). They were interpolated to 4×4×4 wavevectors. The long-ranged forces of the Born charges are left out in this cell, where the filled and empty levels at that k-point, which may be a defect's, lie within 0.5 eV, and the levels there are smeared by 0.05 eV. A mode's diffusivity sums its couplings to the others by the heat flux, and we gave that sum's delta function a Gaussian's standard deviation of 1.3 meV, which is four spacings of the lower half of the modes. The modes have Bose–Einstein statistics, and the structure is frozen at every temperature. Anharmonicity, the long free paths of sound waves, any electrons' heat and a film's interfaces are left out.", "known_error": "It failed its check, and can read far too low. For 17 films of silicon nitride, silicon and carbon at room temperature, it gave a median 0.7 of the measured value, and 0.4 to 1.0 for eight in ten. It told them apart no better than one constant does. Hydrogenated silicon came out at a third of the measured value, and a bulk diamond-like carbon at under a tenth. Three carbon films read 0.8 to 1.5 at room temperature, and 0.4 to 0.9 at 100 K.", "cautions": ["Some of these results are doubtful; see the notes after them."], "at_300_k_w_per_m_k": 0.713, "along_x_y_and_z_at_300_k_w_per_m_k": [0.881, 0.59, 0.67], "by_temperature_w_per_m_k": {"100 K": 0.369, "150 K": 0.523, "200 K": 0.618, "250 K": 0.676, "300 K": 0.713, "400 K": 0.756, "500 K": 0.778, "600 K": 0.791}, "notes_on_the_results": {"cautions": ["In this cell, halving or doubling the Gaussian changes the value at 100 K by 13%."]}}, "run_times": ["r²SCAN+rVV10 relaxation, perturbation theory and Allen–Feldman sums in our DFT code (100 atoms): 568 s on 16 vCPUs (AMD EPYC)."]}